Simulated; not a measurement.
{"formula": "Li2AgRuCl8", "space_group": "P2/m", "property": "effective masses", "method": {"name": "r²SCAN without spin–orbit coupling or phonons, as the bare bands' conductivity masses, averaged over each edge's carriers at 300 K", "program": "The DFT code and BoltzTraP2 26.3.1"}, "notes": ["A carrier's mass is the harmonic mean over directions.", "The distance to the next band is the least at one k-point, among the states within 0.1 eV of the edge.", "The moments are held in their order, which a real crystal may have lost at 300 K. Another order, even of nearly the same energy, can halve or double a heavy mass.", "Values are capped at 50 mₑ. A heavier mass is only rough, and the interpolation's noise can make it far too light.", "The remaining notes are on the crystal's structure and ground state.", "r²SCAN can choose the wrong magnetic order, or give one to a crystal that really has none."], "caution": "Some of these results are doubtful; see the notes after them.", "structure": {"cell": {"a": 5.713, "b": 7.755, "c": 5.97, "beta": 94.48}, "sites": [["Li", "2i", 0, 0.2412, 0], ["Ag", "1g", 0.5, 0, 0.5], ["Ru", "1h", 0.5, 0.5, 0.5], ["Cl", "2m", 0.2121, 0, 0.1783], ["Cl", "2n", 0.2385, 0.5, 0.1819], ["Cl", "4o", 0.2834, 0.2839, 0.6591]], "relaxed_in": "r²SCAN", "starting_structure": "a calculated one from the Alexandria database"}, "values": {"electron_mass_mₑ": 4.0, "electron_masses_by_direction_mₑ": {"at 2° from c": 2.0, "along b": 4.2, "at 2° from the normal to the bc plane": "over 50"}, "electron_density_of_states_mass_mₑ": 4.3, "effective_density_of_conduction_states_at_300_K_per_cm3": 2.3e+20, "distance_to_the_next_conduction_band_of_its_spin_eV": 0.02, "hole_mass_mₑ": 1.1, "hole_masses_by_direction_mₑ": {"at 3° from [101]": 0.45, "along b": 2.5, "along [10−1]": 17}, "hole_density_of_states_mass_mₑ": 3.2, "effective_density_of_valence_states_at_300_K_per_cm3": 1.4e+20, "distance_to_the_next_valence_band_of_its_spin_eV": 0.34}, "ground_state": {"method": "r²SCAN", "program": "dft", "energy_above_hull_meV_per_atom": 29, "magnetic_order": "antiferromagnetic"}, "notes_on_the_results": {"notes": ["Electrons: 2.01 mₑ at 2° from c, 4.24 along b and 57 at 2° from the normal to the bc plane, with a harmonic mean of 3.99. Their density-of-states mass, with all bands and valleys, is 4.32 mₑ. At the edge's own wavevector, the next band of its spin lies 0.23 eV higher. Among the states within 0.1 eV of the edge, that vertical distance falls to about 0.02 eV.", "The gap of these bands, 0.19 eV, is well under HSE06's, 1.17, so their edges may be other states than the real ones, or have other shapes.", "The magnetic cell is twice as large as the crystal's primitive cell. That folds the bands, so the next band can be the same one, brought from another wavevector.", "The remaining notes are on the crystal's structure and ground state.", "The crystal's relaxation began in space group P-1 with 12 atoms in the primitive cell, and ended within 0.03 Å of the higher symmetry of space group P2/m.", "Without a U, the gap in r²SCAN of a compound with moments on an open d shell can be several times too narrow.", "The ground state leaves out spin–orbit coupling, which is strong on Ru, and can change or remove the moments, and with them the order and any gap."], "on_the_method": {"known_error": "We have no test on magnets or on bands as narrow as its electrons', whose masses depend strongly on the functional, and whose real carriers often hop as small polarons."}}, "run_times": {"this_property": ["r²SCAN single point with band energies, 6 runs (24 atoms, 180 k-points, spin-polarised): from 60 s (bands at 1 k-point) to 4.3 min (bands at 320 k-points) on 16 vCPUs, summing to 13 min.", "BoltzTraP2, band interpolation and Boltzmann transport (24 atoms, 10 bands, 571 irreducible k-points): 7 s on 4 vCPUs (Intel Xeon).", "Together these used 3.4 vCPU-hours."]}}